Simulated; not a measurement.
{"material": "amorphous Pr₀.₆Ti₀.₄O₁.₀₃N₀.₄₄ on GaN", "family": "amorphous insulators on GaN and silicon carbide", "design": {"channel": "GaN", "host": "Pr", "guest": "Ti", "share": 0.4, "nitrogen": 0.3}, "what": "one cell of amorphous Pr₀.₆Ti₀.₄O₁.₀₃N₀.₄₄", "formula": "Pr24Ti16N18O41", "method": "Quenched from the melt with the learned potential PET-MAD, which also gave the vibrations, and relaxed with its cell in r²SCAN (our DFT code). The gap with vibrations is from one snapshot, so its difference from the gap at rest is noisy. A gap is at Γ. It passes over one filled level for every 20 anions, and up to as many empty ones that are spread over fewer than ten atoms. The optical permittivity is from r²SCAN in VASP.", "check_against_measurements": {"summary": "Barriers for holes were compared with 18 photoemission values from three groups, mostly of simple oxides on GaN. A change of insulator within one group's values was 0.63 eV off, against 1.03 eV for predicting no change, but among the metal oxides alone it was hardly better than predicting no change. Barriers for electrons failed the same check (1.6 eV off, no better than no change), and oxynitrides, the interface's own dipole and the other properties are unchecked.", "properties": {"barrier for holes": {"bar": "missed, with an error in a change of 0.63 eV, where 0.5 was allowed and predicting no change gives 1.03", "least_change_taken_as_resolved": "0.65 eV"}}, "failed": {"barrier for electrons": "an error in a change of 1.63 eV, against a bar of 0.50 and 1.60 for predicting no change"}}, "known_limit": "Against 12 measured cases on GaN and SiC, ten of this method's conduction edges were within about 0.8 eV, as often high as low. MgO's was about 3 eV too low, and that of an oxide of Al and Ti 1.5 eV too high. So a change in the barrier for electrons between insulators was no better than predicting none. Where our DFT code holds a lanthanide's 4f shell in the core, it uses pslibrary's PAW files with an added f projector. That projector was set by agreement with VASP, so a repeat in VASP isn't wholly independent.", "caveats": ["The learned potential treated Pr as La. DFT has Pr with its 4f shell in the core, so the edges leave out any 4f levels.", "By our own rule, a cell is partly crystallised if its cations' strongest Bragg peak is over half a perfect crystal's. Glassy ones have 0.15 to 0.4 of it, and some lie between.", "The hybrid's gaps of these glasses can miss those of real films by about 2 eV either way. Silica's is 9.9 eV against a measured 8.9 (Afanas'ev and Stesmans, 2000), and MgO's barriers on GaN are 2.3 eV for holes and 0.1 for electrons, against a measured 1.2 and 2.8 (Supardan and colleagues, 2019)."], "quench_ps": 13.8, "partly_crystallised": false, "density_g_cm3": 5.449, "optical_permittivity_zz": 5.123, "gap_ev": {"r2scan": 2.874, "hse06": 3.776, "dielectric_dependent_pbe0": 4.086, "dielectric_dependent_pbe0_with_vibrations": 3.955}, "cations": {"Pr": {"anions_around": 6.5, "median_bond_angstrom": 2.488}, "Ti": {"anions_around": 4.5, "median_bond_angstrom": 1.901}}, "largest_force_left_ev_angstrom": 0.051, "structure_from_learned_potential": {"lattice_angstrom": [[11.582, 0.0, 0.0], [0.0, 11.582, 0.0], [0.0, 0.0, 11.582]], "sites_fractional": [["Pr", 0.4249, 0.1114, 0.9803], ["Pr", 0.5737, 0.3829, 0.9307], ["Pr", 0.0629, 0.0752, 0.774], ["Ti", 0.5707, 0.6349, 0.1152], ["Ti", 0.0348, 0.5425, 0.9136], ["O", 0.0174, 0.8923, 0.8514], ["O", 0.1866, 0.7857, 0.3534], ["Pr", 0.3587, 0.8697, 0.2657], ["O", 0.4718, 0.0092, 0.3561], ["O", 0.7631, 0.2605, 0.9201], ["O", 0.8477, 0.8048, 0.0245], ["N", 0.7042, 0.4853, 0.7998], ["O", 0.9871, 0.7834, 0.5797], ["Pr", 0.1707, 0.3038, 0.0375], ["O", 0.7549, 0.2261, 0.3971], ["N", 0.1975, 0.6316, 0.5901], ["O", 0.5222, 0.5027, 0.6325], ["O", 0.5438, 0.2213, 0.0969], ["Ti", 0.2375, 0.6485, 0.4364], ["N", 0.2006, 0.028, 0.3081], ["Ti", 0.1226, 0.0551, 0.1702], ["O", 0.4404, 0.8659, 0.6936], ["Pr", 0.3019, 0.572, 0.0073], ["O", 0.5089, 0.592, 0.9606], ["Pr", 0.7766, 0.6349, 0.9275], ["N", 0.2756, 0.2948, 0.6103], ["Ti", 0.8171, 0.4301, 0.1283], ["Pr", 0.6996, 0.1005, 0.8085], ["O", 0.1139, 0.3224, 0.4065], ["O", 0.024, 0.3846, 0.6321], ["O", 0.9968, 0.2251, 0.9009], ["O", 0.2736, 0.2989, 0.2414], ["O", 0.3721, 0.3655, 0.0058], ["Ti", 0.376, 0.1964, 0.6992], ["N", 0.9125, 0.4806, 0.0075], ["Ti", 0.2446, 0.8973, 0.0229], ["Pr", 0.3291, 0.1686, 0.4039], ["Ti", 0.3174, 0.965, 0.7225], ["O", 0.2615, 0.7602, 0.106], ["N", 0.2888, 0.1143, 0.7984], ["Pr", 0.1411, 0.7484, 0.7647], ["O", 0.4067, 0.7335, 0.4217], ["O", 0.7683, 0.5803, 0.5614], ["O", 0.8716, 0.4615, 0.2734], ["Pr", 0.9951, 0.5773, 0.5586], ["Pr", 0.6277, 0.1328, 0.258], ["Pr", 0.5357, 0.9083, 0.5187], ["O", 0.8036, 0.268, 0.147], ["Pr", 0.8146, 0.83, 0.6533], ["N", 0.9611, 0.5976, 0.783], ["N", 0.0179, 0.181, 0.1387], ["Pr", 0.6173, 0.3462, 0.5034], ["O", 0.6277, 0.7682, 0.0293], ["O", 0.9221, 0.0205, 0.3653], ["O", 0.1667, 0.4879, 0.156], ["N", 0.1058, 0.5696, 0.3728], ["O", 0.1614, 0.4479, 0.8892], ["Ti", 0.1198, 0.2857, 0.561], ["Pr", 0.323, 0.5027, 0.6749], ["Ti", 0.9572, 0.9114, 0.9935], ["N", 0.6804, 0.5137, 0.1049], ["N", 0.7148, 0.9483, 0.1994], ["O", 0.6658, 0.9994, 0.6355], ["N", 0.8445, 0.0332, 0.989], ["O", 0.9005, 0.7627, 0.2879], ["Pr", 0.8714, 0.3652, 0.7806], ["Ti", 0.6567, 0.5733, 0.6807], ["Pr", 0.9371, 0.2543, 0.3094], ["Ti", 0.8208, 0.8986, 0.3197], ["O", 0.1828, 0.9325, 0.6482], ["N", 0.3276, 0.5115, 0.3828], ["O", 0.399, 0.0738, 0.6001], ["O", 0.5872, 0.5001, 0.3749], ["N", 0.2807, 0.8854, 0.8676], ["N", 0.745, 0.8623, 0.454], ["O", 0.6622, 0.7194, 0.7542], ["O", 0.0486, 0.1424, 0.5703], ["N", 0.5054, 0.2557, 0.3718], ["Pr", 0.4818, 0.7821, 0.8709], ["Pr", 0.7552, 0.6255, 0.3534], ["Pr", 0.8219, 0.0985, 0.5397], ["Ti", 0.8898, 0.1866, 0.0206], ["N", 0.4319, 0.5863, 0.1842], ["O", 0.6005, 0.9841, 0.945], ["O", 0.8795, 0.0224, 0.7156], ["O", 0.3231, 0.6438, 0.8155], ["N", 0.0804, 0.911, 0.1006], ["O", 0.2291, 0.0855, 0.0511], ["Pr", 0.0898, 0.9278, 0.458], ["Pr", 0.455, 0.3726, 0.2108], ["O", 0.5971, 0.7042, 0.2689], ["Pr", 0.0737, 0.6932, 0.1923], ["Ti", 0.7119, 0.9123, 0.049], ["Ti", 0.4683, 0.6055, 0.3416], ["Ti", 0.1941, 0.4448, 0.3121], ["O", 0.506, 0.2298, 0.7973], ["O", 0.7573, 0.251, 0.654], ["O", 0.3946, 0.9341, 0.0738], ["O", 0.1012, 0.67, 0.9752]]}, "structure_after_r2scan": {"lattice_angstrom": [[11.492, 0.029, 0.001], [0.029, 11.752, -0.137], [0.001, -0.137, 11.41]], "sites_fractional": [["Pr", 0.4234, 0.1105, 0.98], ["Pr", 0.5744, 0.3786, 0.9302], ["Pr", 0.0688, 0.0782, 0.7818], ["Ti", 0.5641, 0.6331, 0.1098], ["Ti", 0.0354, 0.5461, 0.9118], ["O", 0.0465, 0.9068, 0.8734], ["O", 0.1782, 0.7857, 0.3524], ["Pr", 0.3469, 0.8761, 0.2696], ["O", 0.4753, 0.0116, 0.3524], ["O", 0.7631, 0.262, 0.9219], ["O", 0.844, 0.8126, 0.006], ["N", 0.7041, 0.483, 0.7991], ["O", 0.9866, 0.7809, 0.5817], ["Pr", 0.1715, 0.3056, 0.0384], ["O", 0.7652, 0.2262, 0.3956], ["N", 0.1951, 0.6349, 0.5919], ["O", 0.5226, 0.5016, 0.631], ["O", 0.5464, 0.224, 0.0971], ["Ti", 0.2327, 0.6517, 0.4376], ["N", 0.2031, 0.0326, 0.3168], ["Ti", 0.1252, 0.0634, 0.1756], ["O", 0.4474, 0.8646, 0.6831], ["Pr", 0.3005, 0.5678, 0.0038], ["O", 0.5062, 0.5872, 0.9532], ["Pr", 0.7729, 0.6353, 0.9261], ["N", 0.2807, 0.2929, 0.6122], ["Ti", 0.814, 0.4336, 0.1216], ["Pr", 0.7041, 0.1009, 0.8102], ["O", 0.1124, 0.3286, 0.4137], ["O", 0.0288, 0.3887, 0.6401], ["O", 0.0005, 0.23, 0.9041], ["O", 0.2701, 0.3002, 0.2437], ["O", 0.3715, 0.3618, 0.0037], ["Ti", 0.3804, 0.1926, 0.7015], ["N", 0.9092, 0.4855, 0.0016], ["Ti", 0.2433, 0.8972, 0.0215], ["Pr", 0.3372, 0.1693, 0.4081], ["Ti", 0.3233, 0.9617, 0.7212], ["O", 0.2668, 0.7627, 0.0997], ["N", 0.2916, 0.1127, 0.7996], ["Pr", 0.1421, 0.7514, 0.7656], ["O", 0.4012, 0.7379, 0.4188], ["O", 0.7702, 0.5486, 0.5534], ["O", 0.871, 0.4687, 0.2688], ["Pr", 0.9928, 0.5768, 0.564], ["Pr", 0.6324, 0.136, 0.256], ["Pr", 0.5401, 0.9071, 0.5087], ["O", 0.8013, 0.2761, 0.1466], ["Pr", 0.8095, 0.8343, 0.6472], ["N", 0.9603, 0.6044, 0.7828], ["N", 0.0156, 0.1855, 0.1474], ["Pr", 0.6273, 0.3512, 0.5019], ["O", 0.622, 0.767, 0.0248], ["O", 0.9095, 0.9869, 0.3895], ["O", 0.1648, 0.4872, 0.1547], ["N", 0.1003, 0.571, 0.3728], ["O", 0.1597, 0.4477, 0.8874], ["Ti", 0.1213, 0.2868, 0.5672], ["Pr", 0.3221, 0.5016, 0.6663], ["Ti", 0.9589, 0.9199, 0.0032], ["N", 0.6774, 0.5155, 0.1006], ["N", 0.7128, 0.9439, 0.2006], ["O", 0.6787, 0.0032, 0.6186], ["N", 0.8472, 0.041, 0.9912], ["O", 0.8883, 0.7495, 0.2684], ["Pr", 0.8735, 0.3669, 0.7852], ["Ti", 0.6611, 0.567, 0.6776], ["Pr", 0.9352, 0.282, 0.3091], ["Ti", 0.81, 0.8778, 0.3226], ["O", 0.1838, 0.9304, 0.6514], ["N", 0.3243, 0.5154, 0.3877], ["O", 0.4031, 0.0727, 0.5981], ["O", 0.5797, 0.5018, 0.3731], ["N", 0.2966, 0.8854, 0.8658], ["N", 0.7308, 0.8175, 0.4489], ["O", 0.6686, 0.7146, 0.7481], ["O", 0.0488, 0.1456, 0.5774], ["N", 0.5119, 0.2579, 0.3724], ["Pr", 0.4803, 0.7719, 0.8592], ["Pr", 0.7481, 0.6197, 0.3529], ["Pr", 0.8343, 0.109, 0.5458], ["Ti", 0.891, 0.1904, 0.0242], ["N", 0.4269, 0.5784, 0.1795], ["O", 0.5989, 0.9838, 0.9416], ["O", 0.8841, 0.0152, 0.7208], ["O", 0.3209, 0.6436, 0.8118], ["N", 0.0803, 0.9163, 0.1165], ["O", 0.2221, 0.095, 0.0474], ["Pr", 0.0884, 0.9269, 0.4645], ["Pr", 0.4522, 0.3719, 0.2135], ["O", 0.5886, 0.7022, 0.2627], ["Pr", 0.0739, 0.6914, 0.194], ["Ti", 0.7061, 0.908, 0.046], ["Ti", 0.4651, 0.6093, 0.3372], ["Ti", 0.1928, 0.4475, 0.3141], ["O", 0.5133, 0.2199, 0.8024], ["O", 0.7589, 0.2547, 0.6588], ["O", 0.3832, 0.9466, 0.0845], ["O", 0.1039, 0.6709, 0.9761]]}, "run_times": ["r²SCAN and HSE06 on the channel's crystal in our DFT code (4 atoms): 11 s on 16 vCPUs (Intel Xeon).", "melt, quench and vibrations of the glass with PET-MAD, 6 runs (99 atoms): 926 to 1,402 s each on 4 vCPUs (AMD EPYC, Intel Xeon).", "r²SCAN relaxation of the glass in our DFT code, 6 runs (99 atoms): 269 to 1,143 s each on 16 vCPUs (Intel Xeon).", "levels of the glass in our DFT code, once with HSE06 and twice with dielectric-dependent PBE0, 6 runs (99 atoms): 393 to 760 s each on 16 vCPUs (Intel Xeon).", "melt and quench of the insulator on the channel with PET-MAD, 10 runs (280 atoms): 1,104 to 1,609 s each on 16 vCPUs (AMD EPYC).", "r²SCAN relaxation of the stack in our DFT code, 10 runs (370 atoms): 671 to 1,800 s each on 16 vCPUs (Intel Xeon)."]}